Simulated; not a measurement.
{"formula": "YO(OH)", "space_group": "P2_1/m", "property": "electric field gradients and quadrupole couplings", "method": {"name": "r²SCAN", "program": "dft", "known_error": "In our tests on 74 crystals, 83 quadrupole couplings of various elements lay typically 10% from the measured ones, and within 25% four times in five, though small ones can be far off."}, "notes": ["The gradients are for atoms at rest. Vzz is the tensor's principal value of largest size. A coupling is the size of eQVzz/h, for the isotope's tabulated quadrupole moment Q (Stone, IAEA, INDC(NDS)-0833, 2021). A site's number counts its element's sites in the structure's order.", "Our tests had no ²H. Where water or a CH₃, NH₃ or NH₄ group turns, a measured coupling is an average, and can be far smaller.", "The remaining notes are on the crystal's structure and ground state.", "The gap in r²SCAN is typically 20 to 30% too narrow, by our tests."], "caution": "The crystal's structure or ground state is in some doubt; see the notes after the results.", "structure": {"cell": {"a": 4.302, "b": 3.639, "c": 5.965, "beta": 108.96}, "sites": [["Y", "2e", 0.1681, 0.25, 0.3111], ["O", "2e", 0.734, 0.25, 0.4493], ["O", "2e", 0.7497, 0.25, 0.9381], ["H", "2e", 0.5198, 0.25, 0.9219]], "relaxed_in": "r²SCAN", "starting_structure": "a calculated one from the Materials Project"}, "values": {"sites": {"Y": {"Vzz_1e21_V_per_m2": -1.99, "asymmetry": 0.14}, "O1": {"Vzz_1e21_V_per_m2": -0.55, "asymmetry": 0.6, "Vzz_axis": "at 68° to its shortest bond (to Y)", "isotope": "17O", "quadrupole_coupling_size_MHz": 0.341, "highest_NQR_line_MHz": 0.096}, "O2": {"Vzz_1e21_V_per_m2": 12.5, "asymmetry": 0.07, "Vzz_axis": "towards a neighbouring H", "isotope": "17O", "quadrupole_coupling_size_MHz": 7.71, "highest_NQR_line_MHz": 2.31}, "H": {"Vzz_1e21_V_per_m2": 4.51, "asymmetry": 0.0, "isotope": "2H", "quadrupole_coupling_size_MHz": 0.312, "highest_NQR_line_MHz": 0.234}}}, "ground_state": {"method": "r²SCAN", "program": "dft", "energy_above_hull_meV_per_atom": 0, "magnetic_order": "none"}, "notes_on_the_results": {"notes": ["By Löwdin's projections, O1's p orbital along the axis of Vzz holds 1.68 electrons, and the two across it 1.68 each on average; O2's p orbital along the axis of Vzz holds 1.48 electrons, and the two across it 1.80 each on average. These counts move charge from anions to cations, so they compare only between sites with like neighbours, and to about 0.03 electron. In our tests such counts followed large changes of a gradient, but not always those of about 10%.", "The remaining notes are on the crystal's structure and ground state.", "Learned potentials relaxed some other structures of this formula and put them higher, and DFT didn't calculate them, so one may still be lower."]}, "run_times": {"this_property": ["r²SCAN single point with electric field gradients (8 atoms, 440 k-points): 8 s on 4 vCPUs (AMD EPYC).", "r²SCAN single point (8 atoms, 440 k-points): 12 s on 4 vCPUs (AMD EPYC).", "Together these used 80 vCPU-seconds."]}}